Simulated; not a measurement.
{"formula": "NaGeTaO5", "space_group": "C2/c", "property": "orbital make-up of the electronic states", "method": {"name": "r²SCAN, with Löwdin's projections of the states", "program": "our DFT code", "known_error": "In our tests on 61 crystals, our DFT code and VASP agreed within 0.05 eV on a centre and 1 point on a share nine times in ten, but another choice of orbitals often changes a share by 10 to 60% of itself, and typically moves a centre by 0.1 eV, or by 0.3 for an early metal's d and 0.7 for a metal's p."}, "notes": ["Our DFT code projects the states on free atoms' orbitals, made orthogonal by Löwdin's method, and our own script averages over energy, so counts and shares are approximate.", "A shell's centre is the mean energy of the middle 80% of its filled states, over all its element's atoms, and its marks are the means around their 10% and 90% points. Its count includes its share of the bonds, so a formally empty shell has one too.", "What a shell has below the lowest energy that is counted, as in the 2s bands of N, O and F, is left out, so its count can be short.", "Energies are from the valence-band top, and states are counted down to −12 eV, or −17 for Ge 4s. A shell may have gaps between its marks, so its centre is a mean and needn't be a level. Weight in a distant band can pull a mark far out, and the centre too.", "The shares of the highest filled and the lowest empty state are means over any states that are degenerate with them. Those within 0.3 eV can differ, since a flatter band nearby can outweigh that state.", "The rest of the states lies in shells that aren't named, such as most elements' outer s, or in no orbital, as between the atoms. Most metals' empty p shells aren't projected on, so their neighbours' counts and shares take in part of that weight.", "These states are calculated without spin–orbit coupling, which would split Ta 5d.", "The remaining notes are on the crystal's structure and ground state.", "In a wide-gap oxide of Ti, V, Nb, Ta, Mo or W, the gap in r²SCAN is typically 0 to 15% below the measured edge of absorption, by our tests."], "values": {"filled_shells": {"Ge 4s": {"electrons_per_atom": 0.5, "centre_eV": -6.95, "lower_mark_eV": -7.3, "upper_mark_eV": -5.4}, "Ge 4p": {"electrons_per_atom": 0.9, "centre_eV": -3.89, "lower_mark_eV": -4.9, "upper_mark_eV": -1.6}, "Ta 5d": {"electrons_per_atom": 2.3, "centre_eV": -3.43, "lower_mark_eV": -5.4, "upper_mark_eV": -1.6}, "O 2p": {"electrons_per_atom": 5.0, "centre_eV": -2.03, "lower_mark_eV": -4.9, "upper_mark_eV": -0.4}}, "shares_within_0.3_eV_of_the_valence_band_top_percent": {"O 2p": 97, "Ta 5d": 1, "the rest": 2}, "shares_within_0.3_eV_of_the_conduction_band_bottom_percent": {"Ta 5d": 71, "O 2p": 11, "Ge 4s": 11, "Ge 4p": 2, "the rest": 6}, "shares_of_the_highest_filled_state_percent": {"O 2p": 97, "Ta 5d": 1, "the rest": 1}, "shares_of_the_lowest_empty_state_percent": {"Ta 5d": 68, "Ge 4s": 14, "O 2p": 9, "Ge 4p": 1, "the rest": 8}}, "structure": {"cell": {"a": 6.851, "b": 8.914, "c": 7.412, "beta": 114.89}, "sites": [["Na", "4e", 0, 0.3264, 0.25], ["Ge", "4e", 0, 0.6823, 0.25], ["Ta", "4a", 0, 0, 0], ["O", "4e", 0, 0.0665, 0.25], ["O", "8f", 0.0976, 0.2058, 0.6118], ["O", "8f", 0.1957, 0.4391, 0.911]], "relaxed_in": "r²SCAN", "starting_structure": "a measured one from the Crystallography Open Database"}, "ground_state": {"method": "r²SCAN", "program": "our DFT code", "energy_above_hull_meV_per_atom": 0, "magnetic_order": "none"}, "run_times": {"this_property": ["Our DFT code, r²SCAN single point with density of states (16 atoms, 100 k-points, 1,089-point k-mesh for the density of states): 25 s on 16 vCPUs (AMD EPYC)."]}}